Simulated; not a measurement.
{"formula": "AgMnAtO6", "space_group": "P312", "property": "band gap", "method": {"name": "HSE06, without phonons or spin–orbit coupling", "program": "dft", "known_error": "In our tests HSE06 left no gap in two magnets that are measured to have one of about 1 eV or more."}, "notes": ["The calculation keeps the crystal's symmetry, so it could miss a gap that needs orbitals or charges to order, or atoms to pair.", "The remaining notes are on the crystal's structure and ground state.", "Nearly all the compounds of At from which the hull is built are copies of like elements' compounds, so a missing competing phase is likelier than usual.", "Spin–orbit coupling, left out unless a result names it, is strong in At. In our r²SCAN tests it raised four astatides' formation energies by 0.2 eV per At atom, lowered KAtF₄'s by as much, and narrowed the astatides' gaps by up to 0.9 eV.", "Without a U, r²SCAN can turn an insulating oxide or halide with moments into a metal.", "r²SCAN can give a metal moments that are too large, or that the real one lacks, and can choose the wrong order."], "caution": "The crystal's structure or ground state is in some doubt; see the notes after the results.", "structure": {"cell": {"a": 5.196, "c": 4.931}, "sites": [["Ag", "1a", 0, 0, 0], ["Mn", "1d", "1/3", "2/3", 0.5], ["At", "1f", "2/3", "1/3", 0.5], ["O", "6l", 0.3586, -0.0203, 0.7199]], "relaxed_in": "r²SCAN", "starting_structure": "a guess, made by putting other elements into another crystal's structure, with its cell estimated from like compounds, by learned potentials and a fit to DFT's volumes"}, "values": {"band_gap_eV": 0.0}, "ground_state": {"method": "r²SCAN", "program": "dft", "energy_above_hull_meV_per_atom": 140, "band_gap_eV": 0.0, "band_gap_with_spin_orbit_eV": 0.0, "magnetic_order": "ferromagnetic", "kind_of_order_is_decided_in_this_method": false}, "notes_on_the_results": {"notes": ["It isn't counted as a half-metal in HSE06: the majority spin has a gap of 0.23 eV, but the Fermi level lies at or beyond its lower edge.", "The remaining notes are on the crystal's structure and ground state.", "The magnetic order is undecided, since the lowest states are too close to rank with confidence."]}, "run_times": {"this_property": ["HSE06 single point with band energies, 2 runs (9 atoms, 150 k-points, bands at 5 k-points, spin-polarised): 2.2 to 3.4 min each on 16 vCPUs (Intel Xeon).", "PBEsol+U single point, 6 runs (9 atoms, 3×3×3 k-mesh, spin-polarised): 7 to 13 s each on 4 vCPUs (Intel Xeon), summing to 64 s.", "PBEsol+U search for the lowest filling of the orbitals (9 atoms, 3×3×3 k-mesh, spin-polarised, light settings): 6 s on 4 vCPUs (Intel Xeon).", "Together these used 95 vCPU-minutes."]}}